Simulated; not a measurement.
{"formula": "La3YBi5", "space_group": "P6_3/mcm", "property": "optical response and colour of a metal", "method": {"name": "r²SCAN+rVV10", "program": "dft", "known_error": "In our tests on 21 metals, its reflectance near 633 nm missed the measured one by 4 percentage points in the median, but by 19 to 28 in copper, TiN and AuAl₂, and in an earlier test by 38 in VN."}, "notes": ["The spectrum is that of independent particles, without local fields or spin–orbit coupling. The free electrons' damping isn't calculated, but taken as 0.1 eV. The transitions between bands are smeared by 0.1 eV, and their lifetimes, which would smooth peaks and dips, are left out.", "A reflectance is a flat surface's at normal incidence, and the colour is that of its mirror reflection in daylight. They and ε are means over polarisations. The film is free-standing and has that mean ε, and the sunlight is AM1.5G. The sphere is far smaller than the wavelength, and a value for a range is a mean over photon energy. The dip is the lowest clear local minimum from 390 to 750 nm, and its place is only rough.", "r²SCAN+rVV10 misplaces the f levels of La, so the transitions from or to them are unreliable.", "The lowest plasmon is taken as the first energy at which ε₁ rises through zero with an ε₂ under 2, or under 5 if that zero is sharp. The strongest peak of energy loss can lie far higher. Over 8 eV ε₁ often grazes zero, so the plasmon can be many eV wide, and another zero could have counted. Its energy hasn't been tested against measurement."], "values": {"unscreened_plasma_energy_of_free_electrons_eV": 3.42, "least_unscreened_plasma_energy_over_polarisations_eV": 2.19, "polarisation_of_plasmon_and_onset": "along c", "lowest_plasmon_eV": 13.15, "interband_onset_eV": null, "reflectance_percent": {"450 nm": 46, "550 nm": 51, "633 nm": 49, "650 nm": 48}, "permittivity_at_633_nm": {"ε1": 9.8, "ε2": 20}, "dip_in_reflectance": {"wavelength_nm": 450, "reflectance_percent": 46}, "interband_ε2": {"0.5 eV": 22, "0.75 eV": 22, "1 eV": 11, "1.25 eV": 12, "1.5 eV": 18, "2 eV": 20, "3 eV": 16, "5 eV": 8.6}, "colour_CIELAB": {"L*": 76, "a*": -2, "b*": 3, "C*": 4}, "sunlight_absorbed_by_an_opaque_piece_percent": 50, "daylight_through_a_10_nm_film_percent": 22, "width_of_hyperbolic_range_eV": 0.0, "absorption_of_a_small_sphere_in_water_um2_per_um3": {"400 to 700 nm": 13, "700 to 1350 nm": 5.1}, "mean_interband_ε2_from_800_to_2500_nm": 16}, "structure": {"cell": {"a": 9.871, "c": 6.683}, "sites": [["La", "6g", 0.3827, 0, 0.25], ["Y", "2b", 0, 0, 0], ["Bi", "4d", "1/3", "2/3", 0], ["Bi", "6g", 0.7312, 0, 0.25]], "relaxed_in": "r²SCAN+rVV10", "starting_structure": "a guess, made by putting other elements into another crystal's structure, and relaxing or resizing it with learned potentials"}, "ground_state": {"method": "r²SCAN+rVV10", "program": "dft", "energy_above_hull_meV_per_atom": 38, "magnetic_order": "none"}, "notes_on_the_results": {"notes": ["The free electrons' plasma energy is 3.42 eV (2.2 across c and 5.1 along c). The plasmon is given for light polarised along c, where the crystal conducts best. That polarisation's ε₁ first rises through zero at 1.23 eV, but with an ε₂ of 16 that is too damped to count as a plasmon. The lowest zero that is sharp, or has little loss, is the plasmon at 13.15 eV.", "Up to 8 eV, the mean ε₂ of the transitions between bands has a local peak of 21 at 2.1 eV. For light polarised along c, the ε₂ of the transitions between bands is already over 1 at 0.3 eV, the lowest energy that is looked at, so no onset is given. A clear window, in which it stays under 1 just above the plasmon, is looked for only where the plasmon lies under 5 eV.", "The absorption of a small sphere of it in water has no strong, clear peak between 0.5 and 5 eV, but rises to 62 μm² per μm³ by 5 eV. The sphere's plasmon needs ε₁ near −3.5 and a small ε₂.", "From 0.87 eV to 1.23 eV, ε₁ is negative for one polarisation and positive for another, and that is the widest of several such stretches. But to count as hyperbolic it has to be larger in size than ε₂ in both, and no such range is 0.05 eV wide. Within that stretch it comes nearest at 0.97 eV, where ε is 5.1 + 9.9i across c and −9.4 + 19i along c."]}, "run_times": {"this_property": ["r²SCAN+rVV10 single point with independent-particle optics (18 atoms, 175 k-points, 354 bands, k·p interpolation between the k-points): 95 s on 16 vCPUs (AMD EPYC)."]}}